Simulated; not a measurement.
{"formula": "CrPO4", "space_group": "P-1", "property": "magnetic ground state among collinear orders", "method": {"name": "r²SCAN+U (U = 1 eV on Cr)", "program": "dft", "known_error": "On oxides and halides with a U in our tests, it told rightly whether a magnet has a net moment or is an antiferromagnet in 158 of 184, missed measured ordered moments by 0.3 μB on average, and gave an order to 10 of 11 that really have none. Its competing phases and elements may have used any of our builds. Put on one zero, their energies agreed within 0.13 meV per atom in nine of ten, but about one magnetic run in fifty ended in another state."}, "notes": ["The moments are spins alone, and a site's is that within a sphere whose radius is about 0.4 of its atom's shortest bond.", "A label such as Cr1 counts that element's sites, in the structure's order.", "In our tests on oxides, the gap in r²SCAN with a U missed measured ones by 0.5 eV on average, and was about as often too wide as too narrow."], "caution": "Some of these results are doubtful; see the notes after them.", "values": {"magnetic_order": "antiferromagnetic", "kind_of_order_is_decided_in_this_method": true, "net_moment_μB_per_formula_unit": 0.0, "site_moments_μB": {"Cr1": [2.37, -2.37], "Cr2": [2.4, -2.4]}, "list_of_orders": [{"order": "the ground state's order (spins opposed in all of the Cr2–Cr2 pairs at 3.07 Å, none of the Cr1–Cr2 pairs at 3.53 Å, all of the Cr2–Cr2 pairs at 4.69 Å, none of the Cr1–Cr1 pairs at 4.70 Å and none of the Cr2–Cr2 pairs at 4.72 Å)", "energy_meV_per_magnetic_atom": -1.6}, {"order": "spins opposed in all of the Cr2–Cr2 pairs at 3.07 Å, none of the Cr1–Cr2 pairs at 3.53 Å, all of the Cr2–Cr2 pairs at 4.69 Å, all of the Cr1–Cr1 pairs at 4.70 Å and none of the Cr2–Cr2 pairs at 4.72 Å", "energy_meV_per_magnetic_atom": -1.6}, {"order": "spins opposed in all of the Cr2–Cr2 pairs at 3.07 Å, none of the Cr1–Cr2 pairs at 3.53 Å, all of the Cr2–Cr2 pairs at 4.69 Å, none of the Cr1–Cr1 pairs at 4.70 Å and all of the Cr2–Cr2 pairs at 4.72 Å", "energy_meV_per_magnetic_atom": -1.4}, {"order": "parallel spins", "energy_meV_per_magnetic_atom": 0}]}, "structure": {"cell": {"a": 5.475, "b": 6.374, "c": 9.131, "alpha": 72.42, "beta": 80.69, "gamma": 76.93}, "sites": [["Cr", "2i", 0.1963, 0.0893, 0.1959], ["Cr", "2i", 0.2955, 0.1621, 0.5667], ["P", "2i", 0.1575, 0.7115, 0.5298], ["P", "2i", 0.3422, 0.8466, 0.9071], ["O", "2i", 0.0695, 0.8181, 0.3628], ["O", "2i", 0.1025, 0.2411, 0.3759], ["O", "2i", 0.1437, 0.762, 0.8535], ["O", "2i", 0.2399, 0.9273, 0.0476], ["O", "2i", 0.2696, 0.4685, 0.5654], ["O", "2i", 0.353, 0.8455, 0.5457], ["O", "2i", 0.3976, 0.3077, 0.0767], ["O", "2i", 0.4325, 0.0465, 0.7641]], "relaxed_in": "r²SCAN+U (U = 1 eV on Cr)", "starting_structure": "a calculated one from the Alexandria database"}, "ground_state": {"method": "r²SCAN+U", "program": "dft", "energy_above_hull_meV_per_atom": 73}, "notes_on_the_results": {"notes": ["By their coarse meshes of k-points, the list's energies can be several meV off.", "The crystal lies 73 meV per atom above another structure of this formula, a measured one (COD 1544344) in space group Imma.", "Spins are opposed in all of the Cr2–Cr2 pairs at 3.05 Å and in none of the Cr1–Cr2 pairs at 3.53 Å. The spins form (011) layers 2.5 to 3.2 Å apart, two up and two down.", "This is the lowest state found from 35 collinear starts. The list's distances and energies, per Cr, are from rougher runs with fewer k-points, on the structure relaxed from parallel spins. With the two compared states relaxed and with the full k-points, this state lies 2.0 meV per Cr below parallel spins. The list leaves out further states, from −1.4 up."]}}